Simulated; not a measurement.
{"formula": "CoGe2", "space_group": "Pnnm", "property": "magnetic moments under pressure", "method": {"name": "r²SCAN, from cells of slightly less and more volume with the shape and atoms relaxed, at 0 K", "program": "dft", "known_error": "In our tests of r²SCAN on three strongly magnetic metals, the net moment's fall with pressure was within 12% of the measured one in two of them, but three times too small in YFe₂, and in 29 crystals whose d ln m/d ln V was 1 or more, another meta-GGA found no magnetic order in half, and typically differed by a factor of two in the rest."}, "notes": ["The remaining notes are on the crystal's structure and ground state.", "r²SCAN puts the magnetic metals Cr, Fe and Co too low in energy beside many of their compounds, so one that has been made can seem unstable, most of all where that element is among its competing phases.", "r²SCAN can give a metal moments that are too large, or that the real one lacks, and can choose the wrong order."], "caution": "The crystal's structure or ground state is in some doubt; see the notes after the results.", "structure": {"cell": {"a": 5.366, "b": 5.843, "c": 2.952}, "sites": [["Co", "2a", 0, 0, 0], ["Ge", "4g", 0.3894, 0.1997, 0]], "relaxed_in": "r²SCAN", "starting_structure": "a calculated one from the Alexandria database"}, "values": {"log_moment_slope_with_log_volume": 1.87, "hydrostatic_bulk_modulus_GPa": 103}, "ground_state": {"method": "r²SCAN", "program": "dft", "energy_above_hull_meV_per_atom": 144, "magnetic_order": "ferromagnetic"}, "notes_on_the_results": {"notes": ["With 2% less and more volume (steps of 0.02 in ln V), and the shape and atoms relaxed, in the same magnetic order, the pressure changes by +2.15 and −1.99 GPa, which is a bulk modulus of 103 GPa. Each 1% of volume changes a by 0.24%, b by 0.19% and c by 0.57%.", "The integral of the spin density's size, which is 0.41 μB per atom, changes by −4.04% when squeezed and by +3.45% when stretched, so d ln m/d ln V is 1.87. The net moment changes by −0.034 and +0.026 μB per formula unit.", "The remaining notes are on the crystal's structure and ground state.", "Another structure of this formula, one from the Materials Project in space group Cmce, lies 84 meV per atom below the crystal."]}, "run_times": {"this_property": ["r²SCAN relaxation in a fixed cell, 8 runs (6 atoms, 980 k-points, spin-polarised): from 15 s (1 step) to 34 s (4 steps) on 16 vCPUs (Intel Xeon), summing to 3.2 min."]}}